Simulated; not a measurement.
{"formula": "LaAu2Ga2", "space_group": "P4/nmm", "property": "relaxed structure and formation energy", "method": {"name": "r²SCAN", "program": "our DFT code", "known_error": "On alloys and other crystals with few anions or none in our tests, it missed measured formation enthalpies by 0.05 eV per atom and volumes by 1.5% on average. Its competing phases and elements may have used any of our builds. Put on one zero, their energies agreed within 0.13 meV per atom in nine of ten, but about one magnetic run in fifty ended in another state."}, "notes": ["A learned potential took the relaxation's first steps, and DFT finished it. No distortion of lower symmetry was looked for, except any that an order of spins or orbitals brings, so the crystal may be unstable against one.", "The values with spin–orbit coupling rest on a further run, with no atom moved. All the others leave it out. In our tests on six compounds, our DFT code and VASP differed by 0.01 eV per atom on average in the coupling's effect on the formation energy.", "The hull is built from a list of measured and predicted phases of these elements, in the same method. Most of those were relaxed by a learned potential and then loosely by DFT, which in a few left the potential's cell as it was.", "In our tests the cohesive energies of 22 transition metals missed by 0.4 eV per atom on average, and a compound carries its elements' errors in proportion.", "The states at the Fermi level are averaged over about 0.1 eV.", "A label such as Au1 counts that element's sites, in the structure's order.", "The formation energy is relative to double hcp La, fcc Au and α-Ga.", "Our list of phases has no other structure of this formula, so none was compared."], "values": {"formation_energy_eV_per_atom": -0.761, "energy_above_hull_meV_per_atom": 0, "cohesive_energy_eV_per_atom": 4.05, "band_gap_eV": 0.0, "states_at_fermi_level_per_eV_per_atom": 0.54, "unenhanced_sommerfeld_coefficient_mJ_per_K2_per_mol_of_atoms": 1.27, "density_g_per_cm3": 10.72, "volume_Å3_per_atom": 20.83, "magnetic_order": "none", "formation_energy_with_spin_orbit_eV_per_atom": -0.786, "band_gap_with_spin_orbit_eV": 0.0, "states_at_fermi_level_with_spin_orbit_per_eV_per_atom": 0.52, "dimensions_of_bonding": 3, "is_polar": false, "nearest_neighbours_Å": {"Au–Ga": 2.52, "La–Ga": 3.4}, "neighbours": {"La": "8 Ga (4 at 3.40 and 4 at 3.43 Å) and 8 Au (4 at 3.40 and 4 at 3.44 Å)", "Au1": "4 Ga at 2.61 Å, 4 Au at 3.16 Å and 4 La at 3.44 Å [distorted cuboctahedron]", "Au2": "5 Ga (1 at 2.52 and 4 at 2.60 Å) and 4 La at 3.40 Å", "Ga1": "4 Au at 2.60 Å, 4 Ga at 3.16 Å and 4 La at 3.43 Å", "Ga2": "5 Au (1 at 2.52 and 4 at 2.61 Å) and 4 La at 3.40 Å"}, "lowest_mixture_of_other_formulas": [{"formula": "La2Au3Ga5", "space_group": "Ibam", "share_of_atoms": 0.733, "formation_energy_eV_per_atom": -0.757, "structure_is_from": "Alexandria"}, {"formula": "La14Au51", "space_group": "P-6", "share_of_atoms": 0.144, "formation_energy_eV_per_atom": -0.712, "structure_is_from": "the Materials Project"}, {"formula": "La2Au6Ga3", "space_group": "R-3c", "share_of_atoms": 0.122, "formation_energy_eV_per_atom": -0.677, "structure_is_by_analogy": true}], "energy_above_that_mixture_meV_per_atom": -20}, "structure": {"origin_choice": 2, "cell": {"a": 4.467, "c": 10.436}, "sites": [["La", "2c", 0.25, 0.25, 0.2507], ["Au", "2a", 0.75, 0.25, 0], ["Au", "2c", 0.25, 0.25, 0.6282], ["Ga", "2b", 0.75, 0.25, 0.5], ["Ga", "2c", 0.25, 0.25, 0.8699]], "relaxed_in": "r²SCAN", "before_relaxation": {"source": "a calculated one from the Alexandria database", "space_group": "P4/nmm", "origin_choice": 2, "cell": {"a": 4.519, "c": 10.462}, "sites": [["La", "2c", 0.25, 0.25, 0.2491], ["Au", "2a", 0.75, 0.25, 0], ["Au", "2c", 0.25, 0.25, 0.6286], ["Ga", "2b", 0.75, 0.25, 0.5], ["Ga", "2c", 0.25, 0.25, 0.8695]]}}, "notes_on_the_results": {"notes": ["The relaxed crystal is itself among the listed phases, one from Alexandria.", "No lower state came from starting with parallel or opposed spins."]}, "run_times": {"relaxation_and_ground_state": ["The learned potential PET-MAD, first guess at the structure, which DFT may not use (10 atoms): 12 s on 4 vCPUs (AMD EPYC).", "Our DFT code, r²SCAN single point, 8 runs (10 atoms): from 10 s (192 k-points, light settings) to 25 s (192 k-points, spin-polarised, light settings) on 4 vCPUs (AMD EPYC), summing to 2.2 min.", "Our DFT code, r²SCAN single point, 4 runs (20 atoms, spin-polarised, light settings): from 16 s (98 k-points) to 23 s (96 k-points) on 16 vCPUs (AMD EPYC), summing to 73 s.", "Our DFT code, r²SCAN relaxation, 2 runs (10 atoms): 9 s (196 k-points, 5 steps) and 11 s (432 k-points, 4 steps) on 16 vCPUs (AMD EPYC).", "Our DFT code, r²SCAN single point with band energies (10 atoms, 256 k-points, bands at 121 k-points): 12 s on 16 vCPUs (AMD EPYC).", "Our DFT code, r²SCAN single point with density of states (10 atoms, 147 k-points, 1,176-point k-mesh for the density of states): 10 s on 16 vCPUs (AMD EPYC).", "Our DFT code, r²SCAN+SOC single point with density of states (10 atoms, 147 k-points, 1,176-point k-mesh for the density of states): 30 s on 16 vCPUs (AMD EPYC).", "Together these used 48 vCPU-minutes."]}}